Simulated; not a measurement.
{"material": "amorphous SiO₂/largely crystalline HfO₂ with an oxide layer of 75% Ta and 25% Al", "family": "dipole layers between amorphous silica and largely crystalline hafnia", "design": {"dopant": "Al", "codopant": "Ta", "share": 75}, "added_cations_1e14_per_cm2": {"Al": 1.81, "Ta": 5.44}, "method": "Learned potentials made this structure. NEP89 quenched the two films, and PET-MAD relaxed them, and then, with every mass set to 25 u, melted the middle of the stack at 5000 K, held it at 3200 K for 4.5 ps, cooled it to 1400 K in 9 ps and then to 100 K, and relaxed it. r²SCAN at 500 eV (PAW, Γ point, dipole correction) then relaxed it for up to 12 steps, towards 0.12 eV/Å. Atoms tagged 0 stayed where the potentials put them, and those tagged 2 moved as one body. The undoped stacks' and crystalline oxides' values were calculated beforehand in the DFT code, with the same PAW files. A threshold shift is the vacuum step of a blank, which is the same stack with a layer of HfO₂, less this stack's.", "check_against_measurements": "This method missed its check: for six elements, differences between mean shifts were 0.32 V off, where 0.25 was allowed and predicting no change gives 0.44. That supports a large change's direction, and not its size. The other quantities are unchecked. Measured with Al alone, in other stacks: +40 mV for each 10¹⁴/cm² (Suarez-Segovia et al., IEEE Electron Device Letters), and +0.12 V for 0.56 nm of its oxide (Zheng et al., IEEE Transactions on Electron Devices, 2022).", "limits": "There is no silicon channel, gate metal or fixed charge, and the layer was put at the interface by hand. The potentials have no explicit long-range electrostatics. PET-MAD's energies favour large dipoles more than r²SCAN's do, so it probably exaggerates differences between layers. The slab's free faces can set its gap. The melt's height is fixed by an assumed volume for each oxide, which the added thickness mostly repeats.", "note": "This is one small glass. Its step scatters from glass to glass by 0.6 to 1.2 V, depending on the layer, so only the mean of many is a prediction. A state's shares are as the DFT code divides it among the atoms, and another division would give other shares.", "zero_of_the_shifts": "The blank only adds HfO₂ to HfO₂, which should shift nothing, yet its vacuum step lies 0.26 ± 0.05 V from that of the stack with no layer, for an unknown cause. So the zero of these shifts is unsure by about that much, and those from the blank were mostly more negative than the measured ones.", "threshold_shift_of_all_cells_V": {"mean": 0.017, "standard_error": 0.079, "cells": 126, "mean_from_the_stack_with_no_layer": 0.278}, "r2SCAN": {"vacuum_step_hafnia_less_silica_eV": -0.32, "slab_gap_eV": 3.846, "highest_filled_state_shares": {"Si": 0.0, "O": 0.95, "Hf": 0.05, "Ta": 0.0, "Al": 0.0}, "lowest_empty_state_shares": {"Si": 0.01, "O": 0.36, "Hf": 0.03, "Ta": 0.6, "Al": 0.0}, "threshold_shift_V": -1.084, "largest_force_left_eV_per_angstrom": 0.093, "dopants": {"Al": {"effective_coordination_number": 3.97, "oxygen_bond_angstrom": 1.767, "share_of_its_oxygens_on_Si": 0.12, "share_of_its_oxygens_on_Hf": 0.38}, "Ta": {"effective_coordination_number": 4.27, "oxygen_bond_angstrom": 1.883, "share_of_its_oxygens_on_Si": 0.05, "share_of_its_oxygens_on_Hf": 0.52}}, "Si_O_Si_bridges": 47, "oxygens_on_one_Si": 2, "O_O_bonds": 0}, "structure_from_the_learned_potentials": {"cell_angstrom": [10.5, 10.5, 29.0], "elements": "Si O Si O O Si Si O Si O O O O Si O Si O O O O Si O Si O O Si Si Si O O O O Si O O Si O O O Si O O O Si O Si O O O O O O O Si Si O O O O O O O Si Si Si O Si O O Si O O O Hf O O O Hf Hf O Hf O O O O O O O O O O Hf O O O Hf O O O Hf O O O O O Hf O O O Hf O Hf O Hf Hf O Hf O O O O O Hf Hf O Hf Hf O O O Hf O Hf Hf O O Hf O O O Hf O Hf Hf O Ta Ta Ta O O O Ta O O Ta O Al O O O O O O Al O O O O O Ta", "tags": "00001100011011111111101000011110101011010100110101001100111000000000110012211121221212212221111111212211222122122122121112221111221221122122211111111111111111111111111111", "positions_angstrom": [[4.75, 7.036, 8.445], [2.42, 5.132, 5.699], [0.911, 1.338, 5.964], [9.968, 1.146, 5.195], [0.198, 2.223, 11.948], [7.351, 5.633, 9.132], [4.015, 5.354, 6.077], [6.361, 6.863, 8.655], [9.177, 10.267, 5.628], [10.15, 8.195, 9.572], [5.855, 0.36, 11.559], [8.077, 5.046, 7.798], [2.002, 4.047, 12.305], [4.4, 0.853, 10.918], [6.514, 4.599, 10.141], [9.5, 8.726, 10.955], [3.108, 4.423, 10.0], [9.399, 7.5, 12.074], [4.58, 1.058, 9.316], [2.086, 8.714, 9.337], [1.735, 4.688, 9.184], [4.184, 5.686, 7.686], [3.112, 8.539, 10.579], [8.884, 2.545, 7.91], [4.571, 6.675, 5.288], [6.017, 2.934, 6.052], [1.333, 4.062, 6.292], [7.324, 0.3, 10.861], [2.666, 8.017, 12.034], [7.317, 5.798, 12.33], [3.436, 10.092, 10.944], [9.097, 10.41, 7.268], [0.503, 3.805, 11.685], [2.568, 8.235, 5.308], [3.858, 2.27, 11.512], [8.727, 3.839, 6.936], [7.988, 9.32, 10.679], [7.151, 1.033, 9.43], [7.56, 3.459, 5.847], [8.817, 6.011, 11.7], [10.188, 4.301, 6.299], [6.662, 3.38, 12.713], [1.618, 2.688, 5.458], [0.97, 7.788, 8.66], [1.38, 6.239, 8.881], [9.906, 0.972, 11.325], [4.386, 8.223, 7.384], [5.006, 3.072, 15.392], [6.209, 0.022, 7.304], [9.928, 0.903, 9.711], [0.701, 8.116, 7.126], [10.209, 9.089, 5.107], [0.542, 4.053, 10.084], [3.419, 3.857, 11.49], [6.171, 10.5, 5.674], [0.667, 1.459, 7.564], [8.593, 6.065, 10.093], [4.657, 4.766, 12.034], [4.224, 7.517, 9.913], [5.818, 1.536, 5.212], [7.659, 10.104, 5.098], [1.819, 3.884, 7.814], [4.148, 8.184, 5.762], [5.887, 1.155, 8.413], [1.2, 8.951, 5.822], [4.926, 4.071, 5.659], [9.696, 1.158, 8.154], [5.078, 9.391, 5.172], [9.839, 4.834, 12.214], [6.263, 4.658, 11.773], [1.77, 10.483, 5.834], [5.759, 2.565, 7.622], [4.132, 7.542, 20.128], [4.235, 2.515, 23.478], [0.235, 9.518, 21.89], [6.3, 4.269, 20.329], [5.718, 7.374, 17.886], [0.051, 9.509, 19.701], [6.901, 7.764, 22.375], [4.139, 10.376, 13.473], [4.237, 6.013, 23.477], [3.092, 0.765, 23.9], [4.342, 0.747, 19.99], [5.534, 7.763, 23.847], [2.619, 0.952, 16.536], [0.237, 6.017, 21.889], [5.485, 9.517, 21.891], [3.521, 9.384, 18.558], [0.282, 4.264, 23.844], [8.011, 2.514, 22.086], [8.013, 6.015, 22.084], [4.341, 4.248, 16.995], [9.35, 7.75, 19.872], [6.76, 0.988, 14.501], [3.713, 5.587, 18.536], [5.456, 6.02, 19.597], [1.103, 9.798, 17.826], [1.506, 0.68, 20.178], [8.341, 4.265, 23.897], [10.34, 5.942, 19.796], [5.482, 2.516, 21.891], [3.093, 7.766, 23.899], [0.869, 6.415, 18.051], [6.705, 7.656, 20.184], [0.232, 2.514, 21.887], [9.486, 2.514, 23.474], [3.09, 4.265, 23.902], [5.457, 9.514, 16.011], [5.532, 4.264, 23.847], [9.489, 9.514, 23.478], [7.732, 8.094, 16.3], [9.486, 6.014, 23.475], [0.285, 0.766, 23.846], [8.088, 3.976, 17.701], [1.65, 4.265, 22.374], [2.763, 9.516, 22.087], [2.843, 0.842, 18.612], [5.485, 6.014, 21.89], [1.384, 7.84, 20.175], [9.965, 6.92, 15.228], [1.154, 4.332, 20.28], [8.343, 0.767, 23.902], [4.237, 9.515, 23.476], [6.9, 0.765, 22.376], [8.734, 6.117, 17.838], [2.708, 7.426, 18.661], [7.807, 8.0, 18.409], [0.452, 1.6, 15.393], [2.76, 2.516, 22.089], [2.764, 6.014, 22.087], [5.552, 2.436, 19.74], [5.533, 0.766, 23.849], [1.649, 0.764, 22.372], [5.145, 9.343, 19.795], [6.848, 0.931, 20.316], [8.012, 9.515, 22.094], [1.652, 7.765, 22.373], [9.488, 0.775, 20.088], [8.343, 7.762, 23.901], [0.284, 7.766, 23.846], [6.899, 4.265, 22.373], [9.195, 4.23, 19.556], [8.047, 0.742, 18.682], [0.006, 2.623, 19.795], [8.352, 1.158, 11.771], [1.188, 10.356, 15.967], [4.803, 7.545, 16.144], [6.576, 2.831, 14.541], [9.107, 9.558, 18.196], [4.937, 5.76, 15.731], [9.801, 9.813, 15.398], [5.749, 9.844, 14.246], [7.782, 3.615, 15.67], [10.159, 4.359, 16.564], [8.801, 8.377, 14.892], [10.337, 9.936, 11.719], [10.189, 6.112, 16.759], [6.167, 4.75, 17.907], [3.06, 7.607, 16.644], [6.867, 2.327, 18.167], [4.079, 2.657, 18.347], [7.36, 8.872, 13.69], [2.427, 3.959, 16.181], [3.159, 8.859, 13.488], [1.919, 9.273, 14.666], [6.625, 9.729, 18.478], [9.378, 2.251, 17.932], [1.408, 2.458, 18.325], [4.613, 8.031, 14.191], [0.945, 2.978, 16.574]]}, "structure_after_r2SCAN": {"cell_angstrom": [10.5, 10.5, 29.0], "elements": "Si O Si O O Si Si O Si O O O O Si O Si O O O O Si O Si O O Si Si Si O O O O Si O O Si O O O Si O O O Si O Si O O O O O O O Si Si O O O O O O O Si Si Si O Si O O Si O O O Hf O O O Hf Hf O Hf O O O O O O O O O O Hf O O O Hf O O O Hf O O O O O Hf O O O Hf O Hf O Hf Hf O Hf O O O O O Hf Hf O Hf Hf O O O Hf O Hf Hf O O Hf O O O Hf O Hf Hf O Ta Ta Ta O O O Ta O O Ta O Al O O O O O O Al O O O O O Ta", "tags": "00001100011011111111101000011110101011010100110101001100111000000000110012211121221212212221111111212211222122122122121112221111221221122122211111111111111111111111111111", "positions_angstrom": [[4.75, 7.036, 8.445], [2.42, 5.132, 5.699], [0.911, 1.338, 5.964], [9.968, 1.146, 5.195], [0.17, 2.178, 11.935], [7.33, 5.616, 9.122], [4.015, 5.354, 6.077], [6.361, 6.863, 8.655], [9.177, 10.267, 5.628], [10.182, 8.14, 9.635], [5.791, 0.291, 11.511], [8.077, 5.046, 7.798], [1.992, 3.998, 12.279], [4.353, 0.809, 10.861], [6.496, 4.563, 10.1], [9.466, 8.672, 10.985], [3.111, 4.397, 9.988], [9.297, 7.433, 12.116], [4.551, 1.039, 9.269], [2.112, 8.764, 9.181], [1.738, 4.683, 9.186], [4.184, 5.686, 7.686], [3.051, 8.527, 10.474], [8.884, 2.545, 7.91], [4.571, 6.675, 5.288], [6.017, 2.934, 6.052], [1.333, 4.062, 6.292], [7.281, 0.244, 10.86], [2.423, 7.907, 11.801], [7.316, 5.62, 12.347], [3.388, 10.052, 10.88], [9.097, 10.41, 7.268], [0.503, 3.749, 11.658], [2.568, 8.235, 5.308], [3.82, 2.216, 11.48], [8.727, 3.839, 6.936], [7.965, 9.268, 10.665], [7.133, 1.014, 9.442], [7.56, 3.459, 5.847], [8.788, 5.913, 11.692], [10.188, 4.301, 6.299], [6.566, 3.151, 12.533], [1.618, 2.688, 5.458], [0.97, 7.788, 8.66], [1.393, 6.24, 8.89], [9.872, 0.921, 11.331], [4.386, 8.223, 7.384], [4.774, 2.6, 15.096], [6.209, 0.022, 7.304], [9.904, 0.885, 9.712], [0.701, 8.116, 7.126], [10.209, 9.089, 5.107], [0.545, 4.017, 10.062], [3.407, 3.812, 11.474], [6.171, 10.5, 5.674], [0.667, 1.459, 7.564], [8.564, 6.042, 10.096], [4.649, 4.712, 12.014], [4.206, 7.51, 9.893], [5.818, 1.536, 5.212], [7.659, 10.104, 5.098], [1.819, 3.884, 7.814], [4.148, 8.184, 5.762], [5.887, 1.155, 8.413], [1.2, 8.951, 5.822], [4.926, 4.071, 5.659], [9.696, 1.158, 8.154], [5.078, 9.391, 5.172], [9.845, 4.777, 12.175], [6.241, 4.523, 11.734], [1.77, 10.483, 5.834], [5.759, 2.565, 7.622], [3.707, 7.041, 19.797], [3.772, 1.973, 23.194], [-0.228, 8.976, 21.605], [5.871, 3.73, 20.041], [5.373, 6.816, 17.582], [-0.385, 8.951, 19.428], [6.438, 7.223, 22.091], [3.92, 10.04, 13.388], [3.775, 5.472, 23.193], [2.629, 0.224, 23.616], [3.895, 0.24, 19.734], [5.071, 7.221, 23.563], [2.08, 0.547, 16.299], [-0.226, 5.475, 21.605], [5.023, 8.975, 21.607], [3.138, 8.906, 18.244], [-0.18, 3.723, 23.56], [7.548, 1.973, 21.802], [7.551, 5.473, 21.8], [3.984, 3.744, 16.693], [8.926, 7.202, 19.586], [6.603, 0.556, 14.359], [3.306, 5.096, 18.184], [5.021, 5.496, 19.317], [0.704, 9.159, 17.537], [1.062, 0.135, 19.879], [7.879, 3.723, 23.613], [9.953, 5.406, 19.502], [5.02, 1.974, 21.607], [2.631, 7.224, 23.615], [0.483, 5.915, 17.746], [6.282, 7.094, 19.889], [-0.231, 1.972, 21.602], [9.024, 1.972, 23.19], [2.628, 3.724, 23.618], [5.168, 9.021, 15.852], [5.07, 3.722, 23.563], [9.027, 8.972, 23.194], [7.366, 7.474, 15.971], [9.024, 5.472, 23.19], [-0.178, 0.224, 23.562], [7.694, 3.43, 17.511], [1.187, 3.723, 22.089], [2.301, 8.974, 21.803], [2.428, 0.344, 18.37], [5.023, 5.472, 21.606], [0.964, 7.297, 19.886], [9.59, 6.283, 14.918], [0.73, 3.799, 19.992], [7.881, 0.225, 23.618], [3.774, 8.973, 23.192], [6.437, 0.223, 22.092], [8.38, 5.543, 17.553], [2.289, 6.956, 18.334], [7.414, 7.441, 18.108], [-0.027, 1.031, 15.119], [2.298, 1.974, 21.804], [2.302, 5.472, 21.803], [5.124, 1.908, 19.458], [5.071, 0.225, 23.564], [1.187, 0.222, 22.088], [4.734, 8.838, 19.516], [6.379, 0.366, 20.031], [7.549, 8.974, 21.809], [1.189, 7.223, 22.089], [9.048, 0.21, 19.835], [7.88, 7.22, 23.617], [-0.178, 7.224, 23.561], [6.437, 3.723, 22.089], [8.771, 3.706, 19.327], [7.624, 0.19, 18.428], [-0.428, 2.081, 19.517], [8.317, 1.081, 11.783], [0.727, 9.809, 15.718], [4.478, 7.03, 15.852], [6.374, 2.405, 14.307], [8.698, 9.018, 17.896], [4.584, 5.252, 15.408], [9.419, 9.184, 15.11], [5.521, 9.457, 14.134], [7.51, 3.215, 15.459], [9.914, 3.756, 16.357], [8.447, 7.752, 14.56], [10.304, 9.886, 11.718], [9.828, 5.503, 16.464], [5.772, 4.225, 17.64], [2.731, 7.12, 16.322], [6.444, 1.786, 17.903], [3.679, 2.145, 18.048], [6.994, 8.411, 13.436], [2.14, 3.379, 15.783], [2.924, 8.55, 13.34], [1.61, 8.838, 14.441], [6.231, 9.161, 18.222], [8.936, 1.698, 17.727], [1.008, 1.975, 18.082], [4.339, 7.625, 13.942], [0.7, 2.374, 16.263]]}, "run_times": ["melt and quench of 2 cells with the learned potential PET-MAD, 64 runs (170 atoms): 2,696 to 5,265 s each on 4 vCPUs (AMD EPYC, Intel Xeon).", "r²SCAN relaxation, 128 runs (170 atoms): 122 to 1,030 s each on 16 vCPUs (AMD EPYC, Intel Xeon).", "HSE06 single point, 4 runs (170 atoms): 577 to 1,175 s each on 16 vCPUs (Intel Xeon)."]}